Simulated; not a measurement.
{"formula": "CaAlF5", "space_group": "C2/c", "property": "point defect", "of": {"defect": "Mg on Al's site"}, "method": {"name": "DD-RSH-CAM supercell at one k-point, with the atoms held where r²SCAN left them after a search in PBEsol, and corrected for its size", "program": "VASP 6.6.1, with our DFT code for the band gap and the permittivities, and pydefect 0.10.1 for the correction", "known_error": "Four deep acceptors' levels were 0.4 to 1.2 eV deeper than measured."}, "notes": ["Charges from +1 to −1 were calculated, in a supercell of 70 atoms whose images lie 9.7 Å apart. There, at one mean-value k-point, away from Γ, VASP relaxed nine defect structures with PBEsol, and then, with r²SCAN, the best at each charge that the defect held. A relaxation stops, often at its first step in the second functional, once it is predicted to gain under 4 meV more in the first or 8 meV in the second, and that gain is counted. One that runs out of steps may have up to 50 meV left. The size correction (after Kumagai and Oba) uses a static permittivity of 4.4 to 6.6 by axis.", "Only the nearest neighbours are listed, so longer bonds may be left out.", "In our tests on seven alkali halides, DD-RSH-CAM's gap was within 0.45 eV of the measured one in five, and 0.8 and 1.3 eV too wide in the two fluorides. So this gap may be too wide, and levels may lie nearer one edge or both than is given.", "The remaining notes are on the crystal's structure and ground state.", "The gap of a halide in r²SCAN is typically 25 to 35% too narrow, by our tests."], "caution": "Some of these results are doubtful; see the notes after them.", "values": {"host_band_gap_eV": 14.37, "stable_charges": [0, -1], "further_charges_may_be_stable": true, "transition_levels": [{"charges": "0/-1", "above_valence_band_eV": 4.81, "below_conduction_band_eV": 9.57}]}, "structure": {"cell": {"a": 8.722, "b": 6.311, "c": 7.324, "beta": 114.95}, "sites": [["Ca", "4e", 0, 0.4553, 0.25], ["Al", "4a", 0, 0, 0], ["F", "4e", 0, 0.0598, 0.25], ["F", "8f", 0.0123, 0.2836, 0.9725], ["F", "8f", 0.2219, 0.0188, 0.6139]], "relaxed_in": "r²SCAN", "starting_structure": "a measured one from the Crystallography Open Database"}, "ground_state": {"method": "r²SCAN", "program": "our DFT code", "energy_above_hull_meV_per_atom": 5, "magnetic_order": "none"}, "notes_on_the_results": {"notes": ["VASP then ran DD-RSH-CAM on three of the defect's structures and on the perfect cell, with the atoms held. Those are the states that were stable in r²SCAN or might become so, and the hybrid hasn't tested any other charge. The valence-band top is the perfect cell's highest level, moved by r²SCAN's step from its k-point to the true top, and the gap of 14.4 eV is DD-RSH-CAM's by our DFT code. DD-RSH-CAM's share of exact exchange falls from 100% at short range to 51% at long range, which is the inverse of the crystal's electronic permittivity, and is half way between at 0.3 Å.", "As the Fermi level rises through the gap, the defect's charge goes from 0 to −1. (0/−1) lies 4.81 eV above the valence-band top and 9.57 eV below the conduction-band bottom. No positive state was found to be stable in the gap (but no starting structure put a second hole into the first one's distortion).", "Counting from the valence-band top, the study from r²SCAN's energies, in HSE06's gap of 9.6 eV, has (0/−1) at 3.28 eV. That puts (0/−1) 6.35 eV below HSE06's conduction-band bottom. That study's energy at a charge of 0 isn't plain r²SCAN's, whose self-interaction tends to spread a carrier. The trapped hole's energy is taken from its orbital, as calculated in the same structure without that carrier.", "At a charge of −1, it has 6 F at 1.89 to 2.00 Å, where Al had 6 F at 1.76 to 1.87 Å. At a charge of 0, with one unpaired electron and 81% of the atoms' spin on one F, it has 6 F at 1.82 to 2.00 Å, where Al had 6 F at 1.76 to 1.87 Å.", "At a charge of 0, DD-RSH-CAM leaves a force of 0.8 eV/Å, net of any in the perfect cell, on an atom, so that state might gain up to some tenths of an eV by relaxing. With self-interaction taken out, the study in r²SCAN traps a hole 3.28 eV from the valence-band top, at a charge of 0. Methods can differ by half an eV or more on such a carrier, even on one structure."]}, "run_times": {"this_property": ["Our DFT code, r²SCAN DFPT permittivity and Born charges with their ground state (14 atoms, 60 k-points, further k-points of its own for the field's response): 8 s on 16 vCPUs (AMD EPYC).", "Our DFT code, RPA@r²SCAN dielectric matrix at one q-point with its ground state (14 atoms, 4 k-points, 762 empty bands, 150 eV screening cutoff): 21 s on 16 vCPUs (AMD EPYC).", "Our DFT code, DD-RSH-CAM single point (14 atoms, 32 k-points): 38 s on 16 vCPUs (AMD EPYC).", "Our DFT code, DD-RSH-CAM's screened stand-in single point with band energies (14 atoms, 32 k-points, bands at 2 k-points): 38 s on 16 vCPUs (AMD EPYC).", "Our DFT code, r²SCAN single point (14 atoms, 60 k-points): 7 s on 4 vCPUs (AMD EPYC).", "Our DFT code, HSE06 single point with band energies (14 atoms, 32 k-points, bands at 2 k-points): 44 s on 16 vCPUs (AMD EPYC).", "Our DFT code, r²SCAN single point with band energies (14 atoms, 100 k-points, bands at 4 k-points): 11 s on 4 vCPUs (AMD EPYC).", "Our DFT code, r²SCAN DFPT Γ-point phonons, permittivity and Born charges with their ground state (14 atoms, 60 k-points, further k-points of its own for the field's response): 19 s on 16 vCPUs (AMD EPYC).", "pydefect, finite-size charge corrections, 19 runs: 2 to 4 s each on 4 vCPUs (AMD EPYC), summing to 51 s.", "Its runs, timed or not, include those on the perfect crystal, and the semilocal search for the defect's structures."]}}